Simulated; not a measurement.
{"material": "RhGe on Cd₂SeTe(001)", "family": "semiconductors under one contact", "design": {"semiconductor": "Cd2SeTe", "face": "(001)", "contact": "RhGe"}, "name": "RhGe on Cd₂SeTe(001)", "semiconductor": "Cd2SeTe", "semiconductor_face": "(001)", "contact": "RhGe", "contact_structure": "MnP type", "contact_space_group": "Pnma", "spin": "none, so any magnetic order is left out", "terminating_element": null, "segregated_element": null, "method": "Periodic cells of alternating semiconductor and contact, each with two interfaces and its own orientation of the contact, which takes the strain. The learned potential PET-MAD chose each cell's endings and arrangement. Our DFT code then relaxed all but the semiconductor's middle in r²SCAN (PAW, 480 eV). A barrier joins r²SCAN's Fermi level to the bulk's HSE06 band edges through the electrostatic potential in that middle, with spin–orbit coupling in the valence edge. It and the interface energy are means of the cell's two interfaces. The interface energy is against the bulk semiconductor and the strained contact, whose strain energy is the learned potential's, at the chemical potentials given, which are in the middle of any range that is left free, and against the pure element for any added atoms. That with no reservoir has each cell at the potentials that favour it least, of those that the two crystals allow with the difference between the two mixed elements held as given. A relaxation has settled once its forces are under 0.12 eV/Å and the next step promises under 0.03 eV, or once they are under 0.35 eV/Å and two steps have gained under 0.03 eV.", "check_against_measurements": {"summary": "The calculated electron barriers were compared with 84 published values, for cleanly laid metals and a few silicides on 16 semiconductors, and their difference between two semiconductors under one contact was 0.42 eV off (root mean square), or 0.38 eV without two partly finished cases. Diamond, SiC, GaN and ZnO were then set aside, as their barriers had been 0.6 to 1.2 eV off in separate checks of changing the contact, and on the other eleven it was 0.30 eV off, against 0.58 eV for predicting none, with barriers that were 0.16 eV too low on average, and nearly 0.4 eV on ZnS, ZnTe and CdTe. The difference between two contacts on one III–V crystal was worse than predicting none, and so was that between two nitrides or other such compounds on Si or Ge. On Ge, counting a later comparison, six of the seven contacts that were calculated under 0.35 eV measure 0.49 to 0.60. The ordered alloys, InAs, GaSb, AlSb, AlP, BP, BAs, BeTe, CdSe, the polar faces of CdS, compound contacts on any of these but Si and Ge, hole barriers, interface energies and the effect of changing the face are unchecked.", "properties": {"electron barrier": {"bar": "missed, with an error in a change of 0.42 eV, against a bar of 0.40 and 1.50 for predicting no change, once two partly finished cases are counted", "least_change_taken_as_resolved": "0.45 eV"}}, "failed": {"a barrier's change between two contacts on one III–V crystal": "an error in a change of 0.22 eV, against a bar of 0.40 and 0.17 for predicting no change", "a barrier's change between two nitrides or other such compounds on Si or Ge": "an error in a change of 0.36 eV, against a bar of 0.40 and 0.26 for predicting no change"}}, "notes": ["every interface is clean and at 0 K; the search lets the outer 3 to 4 Å of each crystal mix, which for a reactive metal can take up most or all of the contact, as that may be only 11 Å thick", "the search is short and can miss the lowest arrangement, and the barriers have no image lowering or band bending", "the k-mesh is shifted to leave out the zone's centre, so states at a band's very edge aren't sampled; a negative barrier means that the Fermi level lies in the band, and its size is rough", "VASP supplied the band edges' small steps from the k-mesh to the true extrema, and the spin–orbit shift", "the two mixed elements' chemical potentials differ as the energies of formation of CdSe and CdTe do, or as nearly as the contact allows", "Cd₂SeTe is an ordered crystal, which stands for the alloy with equal parts", "a parent compound's calculated gap is 0.2 to 0.4 eV too narrow, so this crystal's is probably narrower than the real alloy's"], "caution": "Some of these results are doubtful; see the notes after them.", "electron_barrier_eV": 0.14, "hole_barrier_eV": 0.95, "hse06_band_gap_eV": 1.1, "interface_energy_J_per_m2": 1.06, "interface_energy_with_no_reservoir_J_per_m2": 1.61, "values_are": "means over the cells", "cells_without_a_result": 0, "barrier_standard_error_eV": 0.21, "barrier_standard_error_is": "from the difference between a cell's two interfaces", "chemical_potentials_against_the_elements_eV": {"Cd": -0.55, "Se": -0.95, "Te": -0.55, "Rh": -0.56, "Ge": -0.56}, "cells": [{"contact_face": "(110)", "contact_strains_percent": [-0.9, -3.0], "area_angstrom2": 40.5, "formula": "Cd16Ge16Rh18Se8Te10", "electron_barrier_eV": 0.28, "hole_barrier_eV": 0.82, "interface_energy_J_per_m2": 0.95, "rough_electron_barriers_at_the_semiconductors_upper_and_lower_faces_from_the_field_in_its_middle_eV": [0.65, -0.1], "k_mesh": [4, 4, 1], "largest_force_eV_per_angstrom": 0.085, "relaxation_settled": true, "thickest_mixed_layer_angstrom": 0.0, "contact_atoms": 34, "contact_atoms_over_3.6_angstrom_from_the_semiconductors": 20, "structure_from_the_learned_potential": {"lattice_angstrom": [[4.5, 4.501, 0.0], [-4.5, 4.501, 0.0], [-1.052, -3.544, 39.4]], "species": ["Rh", "Rh", "Ge", "Ge", "Rh", "Rh", "Ge", "Ge", "Rh", "Rh", "Te", "Te", "Cd", "Cd", "Se", "Se", "Cd", "Cd", "Te", "Te", "Cd", "Cd", "Se", "Se", "Cd", "Cd", "Te", "Te", "Cd", "Cd", "Se", "Se", "Cd", "Cd", "Te", "Te", "Cd", "Cd", "Se", "Se", "Cd", "Cd", "Te", "Te", "Rh", "Rh", "Ge", "Ge", "Rh", "Rh", "Ge", "Ge", "Rh", "Rh", "Ge", "Ge", "Rh", "Rh", "Ge", "Ge", "Rh", "Rh", "Ge", "Ge", "Rh", "Rh", "Ge", "Ge"], "cartesian_positions_angstrom": [[1.142, 3.679, -15.483], [-3.324, 3.595, -15.387], [2.132, 5.903, -14.846], [3.364, 3.479, -14.409], [-0.053, 1.213, -14.126], [-0.154, 5.731, -13.925], [-2.44, 4.675, -13.356], [0.095, 3.455, -13.254], [-2.079, 2.45, -12.569], [2.161, 2.371, -12.488], [0.064, 6.775, -11.212], [-0.03, 2.204, -10.772], [-0.001, 4.644, -9.337], [-0.011, 8.815, -9.213], [2.226, 4.498, -7.82], [-2.237, 4.504, -7.829], [-2.25, 6.751, -6.324], [2.25, 6.751, -6.324], [0.0, 6.751, -4.631], [0.0, 2.25, -4.631], [0.0, 0.0, -2.94], [0.0, 4.501, -2.94], [2.25, 4.501, -1.47], [-2.25, 4.501, -1.47], [-2.25, 6.751, 0.0], [2.25, 6.751, 0.0], [0.0, 6.751, 1.693], [0.0, 2.25, 1.693], [0.0, 0.0, 3.384], [0.0, 4.501, 3.384], [2.25, 4.501, 4.854], [-2.25, 4.501, 4.854], [-2.25, 6.751, 6.324], [2.25, 6.751, 6.324], [0.002, 6.757, 7.99], [-0.005, 2.234, 8.038], [4.404, 4.451, 9.733], [0.003, 4.523, 9.696], [2.2, 4.609, 11.158], [-2.272, 4.638, 11.229], [1.924, 2.425, 12.652], [-1.48, 3.176, 13.258], [0.274, 6.075, 13.953], [3.427, 4.872, 14.345], [1.035, 3.722, 15.018], [-3.48, 3.701, 15.319], [-2.542, 6.007, 15.565], [-1.187, 3.509, 16.04], [-0.27, 5.792, 16.55], [-0.233, 1.318, 16.681], [1.955, 4.841, 17.092], [-0.123, 8.029, 17.534], [2.119, 2.581, 17.948], [-2.381, 2.606, 18.0], [-1.375, 4.88, 18.601], [-0.124, 2.395, 19.001], [0.907, 4.66, 19.452], [-3.63, 4.66, 19.478], [3.078, 3.6, 20.083], [1.156, 6.918, 20.443], [-1.126, 5.844, 20.976], [-1.153, 1.358, 21.013], [-0.092, 3.646, 21.576], [1.124, 1.102, 21.888], [2.159, 3.356, 22.499], [-2.347, 3.396, 22.54], [-0.115, 6.83, 23.018], [2.359, 5.631, 23.414]]}, "structure_relaxed_in_r2scan": {"lattice_angstrom": [[4.5, 4.501, 0.0], [-4.5, 4.501, 0.0], [-1.158, -3.442, 39.303]], "species": ["Rh", "Rh", "Ge", "Ge", "Rh", "Rh", "Ge", "Ge", "Rh", "Rh", "Te", "Te", "Cd", "Cd", "Se", "Se", "Cd", "Cd", "Te", "Te", "Cd", "Cd", "Se", "Se", "Cd", "Cd", "Te", "Te", "Cd", "Cd", "Se", "Se", "Cd", "Cd", "Te", "Te", "Cd", "Cd", "Se", "Se", "Cd", "Cd", "Te", "Te", "Rh", "Rh", "Ge", "Ge", "Rh", "Rh", "Ge", "Ge", "Rh", "Rh", "Ge", "Ge", "Rh", "Rh", "Ge", "Ge", "Rh", "Rh", "Ge", "Ge", "Rh", "Rh", "Ge", "Ge"], "cartesian_positions_angstrom": [[1.185, 3.628, -15.394], [-3.288, 3.543, -15.347], [2.153, 5.85, -14.836], [3.421, 3.46, -14.432], [-0.048, 1.187, -14.089], [-0.134, 5.731, -13.893], [-2.414, 4.688, -13.343], [0.06, 3.447, -13.239], [-2.12, 2.438, -12.564], [2.155, 2.402, -12.507], [0.016, 6.803, -11.205], [-0.054, 2.249, -10.798], [-0.021, 4.678, -9.319], [-0.012, 8.832, -9.22], [2.22, 4.504, -7.812], [-2.252, 4.512, -7.804], [-2.25, 6.751, -6.324], [2.25, 6.751, -6.324], [0.0, 6.751, -4.631], [0.0, 2.25, -4.631], [0.0, 0.0, -2.94], [0.0, 4.501, -2.94], [2.25, 4.501, -1.47], [-2.25, 4.501, -1.47], [-2.25, 6.751, 0.0], [2.25, 6.751, 0.0], [0.0, 6.751, 1.693], [0.0, 2.25, 1.693], [0.0, 0.0, 3.384], [0.0, 4.501, 3.384], [2.25, 4.501, 4.854], [-2.25, 4.501, 4.854], [-2.25, 6.751, 6.324], [2.25, 6.751, 6.324], [0.002, 6.756, 7.984], [-0.006, 2.223, 8.03], [4.407, 4.442, 9.74], [-0.01, 4.517, 9.685], [2.192, 4.591, 11.143], [-2.272, 4.645, 11.219], [1.854, 2.422, 12.656], [-1.433, 3.189, 13.282], [0.325, 6.063, 14.008], [3.449, 4.847, 14.373], [1.049, 3.691, 15.036], [-3.46, 3.677, 15.351], [-2.49, 5.985, 15.543], [-1.146, 3.516, 16.097], [-0.225, 5.777, 16.56], [-0.189, 1.287, 16.683], [1.984, 4.811, 17.116], [-0.112, 8.005, 17.573], [2.122, 2.538, 17.95], [-2.367, 2.564, 18.008], [-1.353, 4.857, 18.61], [-0.115, 2.395, 19.012], [0.934, 4.643, 19.461], [-3.606, 4.658, 19.491], [3.102, 3.588, 20.074], [1.126, 6.896, 20.424], [-1.132, 5.831, 20.998], [-1.174, 1.359, 20.99], [-0.11, 3.627, 21.527], [1.096, 1.164, 21.884], [2.151, 3.4, 22.481], [-2.384, 3.45, 22.468], [-0.132, 6.898, 22.976], [2.299, 5.686, 23.348]]}}, {"contact_face": "(100)", "contact_strains_percent": [-0.9, -4.2], "area_angstrom2": 40.5, "formula": "Cd16Ge16Rh19Se8Te11", "electron_barrier_eV": 0.0, "hole_barrier_eV": 1.09, "interface_energy_J_per_m2": 1.16, "rough_electron_barriers_at_the_semiconductors_upper_and_lower_faces_from_the_field_in_its_middle_eV": [-0.19, 0.2], "k_mesh": [4, 4, 1], "largest_force_eV_per_angstrom": 0.076, "relaxation_settled": true, "thickest_mixed_layer_angstrom": 0.0, "contact_atoms": 35, "contact_atoms_over_3.6_angstrom_from_the_semiconductors": 24, "structure_from_the_learned_potential": {"lattice_angstrom": [[4.5, 4.501, 0.0], [-4.5, 4.501, 0.0], [2.006, 2.29, 40.521]], "species": ["Rh", "Rh", "Rh", "Rh", "Ge", "Ge", "Ge", "Ge", "Rh", "Rh", "Rh", "Te", "Te", "Cd", "Cd", "Se", "Se", "Cd", "Cd", "Te", "Te", "Cd", "Cd", "Se", "Se", "Cd", "Cd", "Te", "Te", "Cd", "Cd", "Se", "Se", "Cd", "Cd", "Te", "Te", "Cd", "Cd", "Se", "Se", "Cd", "Cd", "Te", "Te", "Te", "Rh", "Rh", "Rh", "Rh", "Ge", "Ge", "Ge", "Ge", "Rh", "Rh", "Rh", "Rh", "Ge", "Ge", "Ge", "Ge", "Rh", "Rh", "Rh", "Rh", "Ge", "Ge", "Ge", "Ge"], "cartesian_positions_angstrom": [[-1.261, 5.655, -15.719], [0.962, 3.418, -15.699], [-1.926, 2.681, -15.682], [0.248, 0.494, -15.637], [0.37, 7.325, -14.524], [2.634, 5.021, -14.356], [1.506, 1.676, -13.961], [-0.818, 3.893, -13.848], [-0.858, 6.106, -12.929], [2.068, 6.812, -12.798], [1.345, 3.725, -12.791], [-0.272, 2.268, -11.149], [0.357, 6.723, -10.768], [-0.024, 4.355, -9.267], [-0.014, 0.121, -9.298], [2.25, 4.478, -7.821], [-2.273, 4.523, -7.813], [-2.25, 6.751, -6.324], [2.25, 6.751, -6.324], [0.0, 6.751, -4.631], [0.0, 2.25, -4.631], [0.0, 0.0, -2.94], [0.0, 4.501, -2.94], [2.25, 4.501, -1.47], [-2.25, 4.501, -1.47], [-2.25, 6.751, 0.0], [2.25, 6.751, 0.0], [0.0, 6.751, 1.693], [0.0, 2.25, 1.693], [0.0, 0.0, 3.384], [0.0, 4.501, 3.384], [2.25, 4.501, 4.854], [-2.25, 4.501, 4.854], [-2.25, 6.751, 6.324], [2.25, 6.751, 6.324], [0.009, 6.759, 8.026], [-0.01, 2.276, 8.034], [4.451, 4.518, 9.692], [0.07, 4.532, 9.725], [2.265, 4.245, 11.184], [-2.255, 4.644, 11.269], [2.365, 6.663, 11.905], [-2.185, 5.083, 13.954], [0.098, 2.792, 14.04], [3.486, 3.929, 14.606], [1.226, 6.228, 14.656], [-0.338, 4.548, 16.045], [1.852, 2.388, 16.063], [-1.042, 1.616, 16.112], [-3.397, 3.888, 16.144], [-0.476, 6.746, 17.228], [1.811, 4.518, 17.253], [-1.584, 3.399, 17.848], [0.698, 1.137, 17.881], [0.041, 5.008, 18.995], [2.294, 2.757, 19.005], [2.991, 5.709, 19.023], [0.729, 7.938, 19.049], [0.097, 2.814, 20.139], [-2.154, 5.053, 20.152], [3.482, 3.939, 20.8], [1.225, 6.189, 20.796], [1.855, 2.322, 21.917], [-0.393, 4.568, 21.916], [-1.085, 1.637, 21.934], [-3.329, 3.875, 21.95], [1.805, 4.516, 23.051], [-0.46, 6.749, 23.067], [0.674, 1.155, 23.722], [-1.545, 3.4, 23.738]]}, "structure_relaxed_in_r2scan": {"lattice_angstrom": [[4.5, 4.501, 0.0], [-4.5, 4.501, 0.0], [2.01, 2.256, 40.433]], "species": ["Rh", "Rh", "Rh", "Rh", "Ge", "Ge", "Ge", "Ge", "Rh", "Rh", "Rh", "Te", "Te", "Cd", "Cd", "Se", "Se", "Cd", "Cd", "Te", "Te", "Cd", "Cd", "Se", "Se", "Cd", "Cd", "Te", "Te", "Cd", "Cd", "Se", "Se", "Cd", "Cd", "Te", "Te", "Cd", "Cd", "Se", "Se", "Cd", "Cd", "Te", "Te", "Te", "Rh", "Rh", "Rh", "Rh", "Ge", "Ge", "Ge", "Ge", "Rh", "Rh", "Rh", "Rh", "Ge", "Ge", "Ge", "Ge", "Rh", "Rh", "Rh", "Rh", "Ge", "Ge", "Ge", "Ge"], "cartesian_positions_angstrom": [[-1.259, 5.676, -15.697], [0.974, 3.448, -15.666], [-1.923, 2.727, -15.67], [0.247, 0.527, -15.615], [0.363, 7.342, -14.565], [2.638, 5.061, -14.343], [1.501, 1.662, -13.913], [-0.818, 3.93, -13.819], [-0.86, 6.14, -12.936], [2.042, 6.867, -12.81], [1.348, 3.724, -12.801], [-0.291, 2.24, -11.156], [0.359, 6.668, -10.761], [-0.023, 4.301, -9.244], [-0.006, 0.082, -9.314], [2.265, 4.474, -7.795], [-2.273, 4.519, -7.789], [-2.25, 6.751, -6.324], [2.25, 6.751, -6.324], [0.0, 6.751, -4.631], [0.0, 2.25, -4.631], [0.0, 0.0, -2.94], [0.0, 4.501, -2.94], [2.25, 4.501, -1.47], [-2.25, 4.501, -1.47], [-2.25, 6.751, 0.0], [2.25, 6.751, 0.0], [0.0, 6.751, 1.693], [0.0, 2.25, 1.693], [0.0, 0.0, 3.384], [0.0, 4.501, 3.384], [2.25, 4.501, 4.854], [-2.25, 4.501, 4.854], [-2.25, 6.751, 6.324], [2.25, 6.751, 6.324], [0.007, 6.783, 8.018], [-0.008, 2.292, 8.024], [4.445, 4.543, 9.706], [0.042, 4.553, 9.727], [2.249, 4.29, 11.156], [-2.267, 4.683, 11.267], [2.335, 6.699, 11.949], [-2.156, 5.1, 13.986], [0.074, 2.781, 14.097], [3.521, 3.873, 14.626], [1.245, 6.245, 14.715], [-0.344, 4.517, 16.073], [1.853, 2.381, 16.075], [-1.024, 1.582, 16.101], [-3.39, 3.91, 16.149], [-0.48, 6.736, 17.245], [1.805, 4.498, 17.265], [-1.594, 3.384, 17.894], [0.709, 1.133, 17.941], [0.052, 5.003, 18.989], [2.3, 2.76, 19.014], [2.987, 5.684, 19.005], [0.716, 7.922, 19.044], [0.091, 2.805, 20.096], [-2.154, 5.044, 20.113], [3.482, 3.932, 20.813], [1.22, 6.18, 20.798], [1.851, 2.316, 21.89], [-0.388, 4.56, 21.874], [-1.079, 1.639, 21.895], [-3.318, 3.875, 21.912], [1.813, 4.519, 22.998], [-0.457, 6.747, 23.008], [0.675, 1.146, 23.698], [-1.531, 3.399, 23.715]]}}], "notes_on_the_results": {"notes": ["in cells 1 and 2 the two interfaces together are rich in the semiconductor's anions, as the search could choose among a face's endings and add atoms; a real contact with fewer to draw on could have another barrier", "at electron barriers under 0.14 eV the Fermi level is inside r²SCAN's own conduction band, whose electrons may hold the barrier up", "the search could add or remove atoms at the chemical potentials given, as if from a reservoir, and the interface energy includes what that gained; had the two crystals been their only source, with pure elements left over or the alloy's proportions shifted, the same cells would give 1.61 J/m², or less if those elements reacted in turn", "the learned potential has this contact's own cell up to 4% from r²SCAN's, so its choice of cells, and the strain energy that the interface energy rests on, are less sure", "along (001) this ordered alloy is a stack of pure planes, and the search tried only three of each face's four endings, so which parent compound's layer meets the contact, and a surplus of up to a plane, may come from that limit or from only a slight preference"]}, "run_times": ["structure search with the learned potential PET-MAD, 2 runs (68 to 70 atoms): 307 to 337 s each on 16 vCPUs (Intel Xeon).", "r²SCAN relaxation in our DFT code, 2 runs (68 to 70 atoms): 76 to 87 s each on 16 vCPUs (Intel Xeon).", "r²SCAN single point in our DFT code (68 atoms): 281 s on 16 vCPUs (AMD EPYC).", "r²SCAN single point in our DFT code (70 atoms): 124 s on 16 vCPUs (AMD EPYC)."]}